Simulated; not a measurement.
{"formula": "Ni3AuP8", "space_group": "R-3", "property": "Mössbauer parameters", "of": {"nucleus": "197Au"}, "method": {"name": "r²SCAN", "program": "dft", "known_error": "Those of linear gold(I) were 11 to 38% too small, and those of square-planar gold(III) up to 1.9 mm/s off, most of all where the measured one is near zero."}, "notes": ["Spin–orbit coupling is left out, which can move the gradients at and beside Au. In our tests it moved some heavy elements' by next to nothing, and Bi's in Bi₂Se₃ by over half.", "The line was fitted to shifts from −1.47 to +2.45 mm/s, so one outside that range may be further off."], "structure": {"cell": {"a": 7.874, "c": 9.614}, "sites": [["Ni", "9d", 0.5, 0, 0.5], ["Au", "3b", 0, 0, 0.5], ["P", "6c", 0, 0, 0.1155], ["P", "18f", 0.0131, 0.2703, 0.3649]], "relaxed_in": "r²SCAN", "starting_structure": "a guess, made by putting other elements into a structure that a learned potential had relaxed, and scaling its cell"}, "values": {"sites": {"Au": {"isomer_shift_mm_per_s": null, "quadrupole_splitting_mm_per_s": -0.09, "Vzz_1e21_V_per_m2": -0.89, "asymmetry": 0, "Vzz_axis": "along c"}}}, "ground_state": {"method": "r²SCAN", "program": "dft", "energy_above_hull_meV_per_atom": 52, "magnetic_order": "none"}, "notes_on_the_results": {"notes": ["The parameters are for atoms at rest. Velocities are for the γ ray of 77.3 keV. The splitting has the sign of eQVzz, for the ground level's tabulated quadrupole moment Q of +547 mb (Stone, IAEA, INDC(NDS)-0833, 2021).", "At Au the isomer shift comes out as +4.15 mm/s.", "By Löwdin's projections in the DFT code, Au's d orbitals hold 9.30 electrons, and dxy + dx²−y² − (dxz + dyz)/2 − dz² is −0.05, with z along the axis of Vzz. These counts move charge from anions to cations, so they compare only between sites with like neighbours, and to about 0.03 electron. A positive imbalance makes Vzz more positive, but uneven p orbitals, which aren't counted, often outweigh it.", "The isomer shift is against a source in Pt, from the density at the nucleus by a straight line that is fitted to the measured shifts of 12 sites. It misses those by nearly a fifth of their range, so the shift isn't given as a value."]}, "run_times": {"this_property": ["r²SCAN single point with electric field gradients (12 atoms, 1,024 k-points): 44 s on 4 vCPUs (Intel Xeon).", "r²SCAN single point with electric field gradients on a coarser k-mesh as a check (12 atoms, 500 k-points): 19 s on 4 vCPUs (Intel Xeon).", "r²SCAN single point (12 atoms, 500 k-points): 10 s on 16 vCPUs (AMD EPYC).", "Together these used 6.9 vCPU-minutes."]}}